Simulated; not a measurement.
{"formula": "KBaUO4", "space_group": "I4mm", "property": "electric field gradients and quadrupole couplings", "method": {"name": "r²SCAN+U (U = 1 eV on uranium)", "program": "dft", "known_error": "In our tests on 74 crystals, none a known magnet or with a U, 83 quadrupole couplings lay typically 10% from the measured ones, but small ones can be far off, and in four salts with nearly degenerate d orbitals Fe's Mössbauer splittings were mostly 1.6 to 3 times too large."}, "notes": ["The gradients are for atoms at rest. Vzz is the tensor's principal value of largest size. A coupling is the size of eQVzz/h, for the isotope's tabulated quadrupole moment Q (Stone, IAEA, INDC(NDS)-0833, 2021). A site's number counts its element's sites in the structure's order.", "Spin–orbit coupling is left out, which can move the gradients at and beside U. In our tests it moved some heavy elements' by next to nothing, and Bi's in Bi₂Se₃ by over half.", "The gradients are those of the magnetic state, whose order, uneven filling of the orbitals or slight distortion can give a site a gradient or an asymmetry that the structure's symmetry forbids. Where it makes a site's atoms differ, the largest is given. An NQR line leaves out the hyperfine field of that order, which would split it.", "The remaining notes are on the crystal's structure and ground state.", "The ground state's moments on uranium are the spins alone, without the orbital moments that spin–orbit coupling brings. The real moments on uranium, and their order, may be quite different, or they may vanish.", "In our tests on UO₂, CeO₂ and CeF₃, the gap in r²SCAN+U was about 1 to 3 eV too narrow (against the measured gaps in Chen and Kaltsoyannis, J. Phys. Chem. C 126, 11426, 2022; Lukens et al., Chemical Science, 2023; and Itoh et al., Journal of Luminescence, 2009).", "With spin–orbit coupling a gap in r²SCAN+U is usually too narrow, so it needn't be nearer the real one than the gap without.", "r²SCAN+U can choose the wrong magnetic order, or give one to a crystal that really has none."], "caution": "Some of these results are doubtful; see the notes after them.", "structure": {"cell": {"a": 4.391, "c": 13.302}, "sites": [["K", "2a", 0, 0, 0], ["Ba", "2a", 0, 0, 0.2983], ["U", "2a", 0, 0, 0.645], ["O", "2a", 0, 0, 0.4913], ["O", "2a", 0, 0, 0.801], ["O", "4b", 0, 0.5, 0.1559]], "relaxed_in": "r²SCAN+U (U = 1 eV on uranium)", "starting_structure": "a calculated one from the Alexandria database"}, "values": {"sites": {"K": {"Vzz_1e21_V_per_m2": -1.5, "asymmetry": 0.0, "Vzz_axis": "along c (towards a neighbouring O)", "isotope": "39K", "quadrupole_coupling_size_MHz": 2.18, "highest_NQR_line_MHz": 1.09}, "Ba": {"Vzz_1e21_V_per_m2": -11.1, "asymmetry": 0.0, "isotope": "137Ba", "quadrupole_coupling_size_MHz": 63.3, "highest_NQR_line_MHz": 31.7}, "U": {"Vzz_1e21_V_per_m2": null}, "O1": {"Vzz_1e21_V_per_m2": -0.66, "asymmetry": 0.0, "isotope": "17O", "quadrupole_coupling_size_MHz": 0.409, "highest_NQR_line_MHz": 0.123}, "O2": {"Vzz_1e21_V_per_m2": -0.74, "asymmetry": 0.0, "isotope": "17O", "quadrupole_coupling_size_MHz": 0.459, "highest_NQR_line_MHz": 0.138}, "O3": {"Vzz_1e21_V_per_m2": 1.44, "asymmetry": 0.96, "isotope": "17O", "quadrupole_coupling_size_MHz": 0.894, "highest_NQR_line_MHz": 0.238}}}, "ground_state": {"method": "r²SCAN+U", "program": "dft", "energy_above_hull_meV_per_atom": 0, "magnetic_order": "antiferromagnetic"}, "notes_on_the_results": {"notes": ["In 10²¹ V/m², Vzz comes out as −5.88 (asymmetry 0.00) at U. That isn't given as a value, since the f shell may be partly filled, and this calculation can't be relied on for which of its orbitals are filled.", "Where the asymmetry is near 1, Vzz's sign and axis say little.", "The remaining notes are on the crystal's structure and ground state.", "The electrons with a U may settle in several states, and this is the lowest that a search found in this cell."]}, "run_times": {"this_property": ["r²SCAN+U single point with electric field gradients (14 atoms, 144 k-points, spin-polarised): 14 s on 16 vCPUs (AMD EPYC)."]}}